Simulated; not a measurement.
{"formula": "Ba3ZnO4", "space_group": "R-3c", "property": "surface energy and band edges", "of": {"face": "(1 0 -1 4)", "termination": "Ba, with O at 0.62 Å beneath it as cut"}, "method": {"name": "r²SCAN on a slab, with HSE06 for the band edges that are marked so", "program": "dft", "known_error": "In our tests on ten faces, ionisation energies were on average 0.4 eV off in HSE06 and 0.8 in r²SCAN, and up to 1.1 and 1.7 too low (MgO), and seven faces' affinities 0.3 and 0.4 eV off on average, and up to 0.9 and 1.2; the surface energy is untested."}, "notes": ["The cut breaks 19.0 Ba–O (2.76 to 2.84 Å) bonds per nm², for the two new faces together.", "The slab is bare and stoichiometric. A learned potential (PET-OMat) chose its cut and starting positions, from which r²SCAN relaxed it, with its middle held. A reconstruction may have been missed.", "The remaining notes are on the crystal's structure and ground state.", "The gap in r²SCAN is typically 20 to 30% too narrow, by our tests."], "structure": {"cell": {"a": 7.904, "c": 16.534}, "sites": [["Ba", "18e", 0.4118, 0, 0.25], ["Zn", "6a", 0, 0, 0.25], ["O", "6b", 0, 0, 0], ["O", "18e", 0.7624, 0, 0.25]], "relaxed_in": "r²SCAN", "starting_structure": "a calculated one, made by putting other elements into a structure from the Materials Project or the Crystallography Open Database and relaxing it with the learned potential PET-OMat", "slab": {"atoms": 80, "thickness_A": 17.7, "surface_cell": {"a": 7.9, "b": 10.66, "gamma": 90.0}}}, "values": {"surface_energy_J_per_m2": 0.68, "ionisation_energy_eV": 2.51, "electron_affinity_eV": -0.02, "ionisation_energy_hse06_eV": 3.12, "electron_affinity_hse06_eV": -0.36, "tensile_surface_stress_averaged_over_directions_N_per_m": 0.0, "outer_atoms_move_out_from_slab_middle_A": {"Ba": -0.27}}, "ground_state": {"method": "r²SCAN", "program": "dft", "energy_above_hull_meV_per_atom": 27, "magnetic_order": "none"}, "notes_on_the_results": {"notes": ["The slab's lowest empty level lies 0.6 eV below the crystal's conduction band. It isn't counted as a state of the face, since it is bound by under 0.7 eV, if at all, and so probably spreads into the vacuum."]}, "run_times": {"this_property": ["The learned potential PET-OMat, first guess at the structure, which DFT may not use (16 atoms): 10 s on 4 vCPUs (AMD EPYC).", "The learned potential PET-OMat, screening and relaxations of candidate slabs, 3 runs (at most 128 atoms): from 70 s (1 face) to 9.0 min (13 faces) on 16 vCPUs (AMD EPYC), summing to 12 min.", "r²SCAN relaxation in a fixed cell, 2 runs (6 k-points, cell with vacuum, 5 steps): 4 s (48 atoms) and 5 s (64 atoms) on one H100 GPU.", "r²SCAN relaxation in a fixed cell (64 atoms, 6 k-points, cell with vacuum, 6 steps): 4.6 min on 4 vCPUs (Intel Xeon Platinum 8488C).", "r²SCAN single point, 3 runs: from 16 s (48 atoms, 6 k-points, cell with vacuum) to 49 s (64 atoms, 6 k-points, cell with vacuum) on 16 vCPUs (AMD EPYC), summing to 86 s.", "r²SCAN single point, 3 runs: from 15 s (16 atoms, 42 k-points) to 4.2 min (64 atoms, 6 k-points, cell with vacuum) on 4 vCPUs, summing to 5.0 min.", "r²SCAN relaxation in a fixed cell, 5 runs (6 k-points, cell with vacuum): from 58 s (80 atoms, 7 steps) to 97 s (96 atoms, 7 steps) on 16 vCPUs (AMD EPYC), summing to 6.3 min.", "r²SCAN single point, 9 runs (cell with vacuum): from 16 s (64 atoms, 2 k-points) to 58 s (96 atoms, 6 k-points) on 16 vCPUs (AMD EPYC), summing to 4.9 min.", "r²SCAN single point (32 atoms, 24 k-points): 25 s on 4 vCPUs (AMD EPYC).", "r²SCAN single point with band energies, 4 runs (6 k-points, cell with vacuum): from 66 s (80 atoms, bands at 14 k-points) to 2.6 min (96 atoms, bands at 14 k-points) on 16 vCPUs (AMD EPYC), summing to 7.5 min.", "r²SCAN single point with band energies, 2 runs (16 atoms, bands at 1 k-point): 6 s (3×3×3 k-mesh) and 8 s (50 k-points) on 4 vCPUs (AMD EPYC).", "HSE06 single point with band energies (16 atoms, 50 k-points, bands at 3 k-points): 26 s on 16 vCPUs (AMD EPYC).", "HSE06 single point, 4 runs (cell with vacuum): from 72 s (64 atoms, 2 k-points) to 2.2 min (64 atoms, 4 k-points) on 16 vCPUs (AMD EPYC), summing to 6.2 min.", "Together these used 11 vCPU-hours and 9 s of an H100.", "These runs were for 4 cuts of its faces together."]}}